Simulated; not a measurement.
{"formula": "Pb2BiAlS5", "space_group": "Cmc2_1", "property": "relaxed structure and formation energy", "method": {"name": "r²SCAN", "program": "dft", "known_error": "On compounds other than oxides and halides in our tests, it missed measured formation enthalpies by 0.06 eV per atom and volumes by 1.6% on average. Its competing phases and elements may have used any of our builds. Put on one zero, their energies agreed within 0.13 meV per atom in nine of ten, but about one magnetic run in fifty ended in another state."}, "notes": ["A learned potential took the relaxation's first steps, and DFT finished it. No distortion of lower symmetry was looked for, except any that an order of spins or orbitals brings, so the crystal may be unstable against one.", "The values with spin–orbit coupling rest on a further run, with no atom moved. All the others leave it out. In our tests on four compounds of Pb, formation energies lay 0.12 eV per atom below measured enthalpies on average without the coupling, and 0.03 below with it.", "The hull is built from a list of measured and predicted phases of these elements, in the same method. Most of those were relaxed by a learned potential and then loosely by DFT, which in a few left the potential's cell as it was.", "Without spin–orbit coupling, which lowers free atoms of Tl, Pb, Bi and Po, the cohesive energy is too high.", "A label such as Pb1 counts that element's sites, in the structure's order.", "Our list of phases has no other structure of this formula, so none was compared.", "Without spin–orbit coupling, the gap in r²SCAN of a compound of Pb, Bi or Po can be far wider than the real one, as it is in PbTe and Bi₂Te₃.", "With spin–orbit coupling a gap in r²SCAN is usually too narrow, so it needn't be nearer the real one than the gap without."], "values": {"formation_energy_eV_per_atom": -0.767, "energy_above_hull_meV_per_atom": 16, "cohesive_energy_eV_per_atom": 3.69, "band_gap_eV": 1.61, "gap_is_direct": false, "least_direct_gap_eV": 1.89, "density_g_per_cm3": 6.1, "volume_Å3_per_atom": 24.5, "magnetic_order": "none", "formation_energy_with_spin_orbit_eV_per_atom": -0.673, "band_gap_with_spin_orbit_eV": 1.07, "least_direct_gap_with_spin_orbit_eV": 1.34, "dimensions_of_bonding": 3, "is_polar": true, "nearest_neighbours_Å": {"Al–S": 2.22, "Bi–S": 2.66, "Pb–S": 2.85}, "neighbours": {"Pb1": "8 S at 2.87 to 3.32 Å", "Pb2": "6 S (2 at 2.85, 2 at 3.10 and 2 at 3.11 Å) [PbS₆ trigonal prism; 1 more S at 3.57 Å]", "Bi": "6 S at 2.66 to 3.08 Å [BiS₆ octahedron, uneven bonds, angles 77 to 97°]", "Al": "4 S (1 at 2.22, 1 at 2.27 and 2 at 2.33 Å) [AlS₄ tetrahedron, angles 105 to 115°]", "S1": "2 Al at 2.33 Å (115° apart), 1 Bi at 3.08 Å and 1 Pb at 3.32 Å", "S2": "2 Bi at 2.76 Å and 3 Pb (1 at 2.97 and 2 at 3.10 Å)", "S3": "1 Al at 2.27 Å, 2 Bi at 2.87 Å and 2 Pb at 3.31 Å", "S4": "1 Bi at 2.66 Å and 4 Pb (2 at 2.87 and 2 at 3.11 Å)", "S5": "1 Al at 2.22 Å and 4 Pb (2 at 2.85 and 2 at 3.32 Å)"}, "shortest_distances_of_other_pairs_Å": {"Bi–Al": 3.63, "Pb–Al": 3.81, "Pb–Pb": 3.93, "Bi–Bi": 3.93, "Al–Al": 3.93, "Pb–Bi": 3.98}, "lowest_mixture_of_other_formulas": [{"formula": "Pb7Bi4S13", "space_group": "C2/m", "share_of_atoms": 0.571, "formation_energy_eV_per_atom": -0.568, "structure_is_by_analogy": true}, {"formula": "PbAl2S4", "space_group": "Fddd", "share_of_atoms": 0.389, "formation_energy_eV_per_atom": -1.135, "structure_is_by_analogy": true}, {"formula": "Bi2S3", "space_group": "Pnma", "share_of_atoms": 0.04, "formation_energy_eV_per_atom": -0.427, "structure_is_from": "the Materials Project"}], "energy_above_that_mixture_meV_per_atom": 16}, "structure": {"cell": {"a": 3.933, "b": 17.756, "c": 12.632}, "sites": [["Pb", "4a", 0, 0.1208, 0], ["Pb", "4a", 0, 0.1229, 0.347], ["Bi", "4a", 0, 0.2008, 0.642], ["Al", "4a", 0, 0.4513, 0.2542], ["S", "4a", 0, 0.0276, 0.6594], ["S", "4a", 0, 0.2877, 0.989], ["S", "4a", 0, 0.3283, 0.3022], ["S", "4a", 0, 0.35, 0.6601], ["S", "4a", 0, 0.4856, 0.9056]], "relaxed_in": "r²SCAN", "before_relaxation": {"source": "a calculated one from the Alexandria database", "space_group": "Cmc2_1", "cell": {"a": 3.945, "b": 17.838, "c": 12.708}, "sites": [["Pb", "4a", 0, 0.1203, 0], ["Pb", "4a", 0, 0.1236, 0.3468], ["Bi", "4a", 0, 0.2011, 0.6428], ["Al", "4a", 0, 0.4503, 0.2529], ["S", "4a", 0, 0.0306, 0.6563], ["S", "4a", 0, 0.2877, 0.9894], ["S", "4a", 0, 0.3275, 0.3027], ["S", "4a", 0, 0.3519, 0.6613], ["S", "4a", 0, 0.4865, 0.904]]}}, "notes_on_the_results": {"notes": ["Through its 8 S, Pb1 shares faces with 2 Pb, edges with 2 Pb, 3 Bi and 2 Al, and corners with 6 Pb, 3 Bi and 2 Al. Through its 6 S, Pb2 shares faces with 2 Pb, edges with 2 Pb and 1 Bi, and corners with 6 Pb (Pb–S–Pb 123 to 172°), 4 Bi and 2 Al. Through its 6 S, Bi shares edges with 4 Pb, 2 Bi and 2 Al, and corners with 7 Pb. Through its 4 S, Al shares edges with 2 Pb and 2 Bi, and corners with 4 Pb and 2 Al (Al–S–Al 115°).", "The formation energy is relative to fcc Pb, rhombohedral Bi, fcc Al and orthorhombic S₈.", "No moments survive from a start with parallel spins.", "The band gap is indirect, from the zone-boundary point k = (0, 1, 0) to a point near k = (0.48, 0, 0). The least direct gap lies at a point near k = (0.48, 0, 0). Here k is in the reciprocal axes of the conventional cell."]}, "run_times": {"relaxation_and_ground_state": ["The learned potential PET-MAD, first guess at the structure, which DFT may not use (18 atoms): 16 s on 4 vCPUs (AMD EPYC).", "r²SCAN single point, 2 runs (18 atoms): 15 s (20 k-points) and 27 s (24 k-points, spin-polarised) on 4 vCPUs (Intel Xeon).", "r²SCAN relaxation (18 atoms, 24 k-points, 12 steps): 2.0 min on 4 vCPUs (Intel Xeon).", "r²SCAN relaxation (18 atoms, 120 k-points, 2 steps): 13 s on 16 vCPUs (Intel Xeon).", "r²SCAN single point with band energies (18 atoms, 24 k-points, bands at 49 k-points): 26 s on 16 vCPUs (Intel Xeon).", "r²SCAN single point with band energies, 2 runs (18 atoms, 24 k-points): 26 s (bands at 8 k-points) and 31 s (bands at 22 k-points) on 4 vCPUs (Intel Xeon).", "r²SCAN+SOC single point with band energies, 2 runs (18 atoms, 20 k-points): 36 s (bands at 11 k-points) and 40 s (with a search for the band edges over many further k-points) on 16 vCPUs (Intel Xeon).", "Together these used 46 vCPU-minutes."]}}